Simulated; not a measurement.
{"material": "amorphous Ta₀.₇La₀.₃O₁.₆N₀.₄ on 4H-SiC", "family": "amorphous insulators on GaN and silicon carbide", "design": {"channel": "4H-SiC", "host": "Ta", "guest": "La", "share": 0.3, "nitrogen": 0.2}, "what": "one periodic stack of amorphous Ta₀.₇La₀.₃O₁.₆N₀.₄ and 4H-SiC(0001), with two interfaces", "formula": "La9Ta21C120H24N14O57Si120", "method": "Quenched from the melt with the learned potential PET-MAD, and partly relaxed in r²SCAN with the channel's inner planes held. The barriers use this stack's line-up, HSE06 edges for the channel, and dielectric-dependent PBE0 edges for the vibrating glass. The channel is two mirrored halves, whose backs are capped with hydrogen and face each other across a gap.", "check_against_measurements": {"summary": "Barriers for holes were compared with 18 photoemission values from three groups, mostly of simple oxides on GaN. A change of insulator within one group's values was 0.63 eV off, against 1.03 eV for predicting no change, but among the metal oxides alone it was hardly better than predicting no change. Barriers for electrons failed the same check (1.6 eV off, no better than no change), and oxynitrides, the interface's own dipole and the other properties are unchecked.", "properties": {"barrier for holes": {"bar": "missed, with an error in a change of 0.63 eV, where 0.5 was allowed and predicting no change gives 1.03", "least_change_taken_as_resolved": "0.65 eV"}}, "failed": {"barrier for electrons": "an error in a change of 1.63 eV, against a bar of 0.50 and 1.60 for predicting no change"}}, "known_limit": "Against 12 measured cases on GaN and SiC, ten of this method's conduction edges were within about 0.8 eV, as often high as low. MgO's was about 3 eV too low, and that of an oxide of Al and Ti 1.5 eV too high. So a change in the barrier for electrons between insulators was no better than predicting none.", "caveats": ["By our own rule, a cell is partly crystallised if its cations' strongest Bragg peak is over half a perfect crystal's. Glassy ones have 0.15 to 0.4 of it, and some lie between.", "The hybrid's gaps of these glasses can miss those of real films by about 2 eV either way. Silica's is 9.9 eV against a measured 8.9 (Afanas'ev and Stesmans, 2000), and MgO's barriers on GaN are 2.3 eV for holes and 0.1 for electrons, against a measured 1.2 and 2.8 (Supardan and colleagues, 2019)."], "quench_ps": 13.8, "partly_crystallised": false, "strongest_bragg_peak_of_the_cations": 0.34, "barriers_ev": {"electrons": -0.052, "holes": 1.16}, "r2scan_gap_at_one_k_point_ev": 2.619, "largest_force_left_ev_angstrom": 0.086, "structure_from_learned_potential": {"lattice_angstrom": [[9.228, 5.328, 0.0], [-9.228, 5.328, 0.0], [0.0, 0.0, 44.464]], "sites_fractional": [["Si", 0.0009, 0.4982, 0.6172], ["Si", 0.162, 0.8326, 0.6162], ["Si", 0.9956, 0.9992, 0.6165], ["Si", 0.1626, 0.3321, 0.6175], ["Si", 0.3342, 0.6658, 0.6166], ["Si", 0.3288, 0.1644, 0.6164], ["Si", 0.5006, 0.5014, 0.6167], ["Si", 0.6652, 0.8336, 0.6163], ["Si", 0.4986, 0.0019, 0.6154], ["Si", 0.6639, 0.3317, 0.6161], ["Si", 0.8315, 0.6639, 0.6167], ["Si", 0.8291, 0.1687, 0.6155], ["C", 0.1674, 0.6674, 0.6031], ["C", 0.3294, 0.9986, 0.6022], ["C", 0.1643, 0.1661, 0.6027], ["C", 0.333, 0.499, 0.6029], ["C", 0.4985, 0.8337, 0.6026], ["C", 0.497, 0.3327, 0.603], ["C", 0.6665, 0.6668, 0.6024], ["C", 0.8302, 0.0002, 0.6024], ["C", 0.6629, 0.1675, 0.6012], ["C", 0.8324, 0.4976, 0.6028], ["C", 0.996, 0.8316, 0.6022], ["C", 0.9986, 0.3332, 0.6019], ["Si", 0.1669, 0.6667, 0.56], ["Si", 0.3323, 0.9996, 0.5596], ["Si", 0.1662, 0.1668, 0.56], ["Si", 0.3332, 0.4997, 0.5601], ["Si", 0.4996, 0.8333, 0.5598], ["Si", 0.4992, 0.3332, 0.5599], ["Si", 0.6668, 0.6668, 0.5598], ["Si", 0.8329, 0.9999, 0.5598], ["Si", 0.6662, 0.1672, 0.5593], ["Si", 0.8333, 0.4992, 0.56], ["Si", 0.9991, 0.8329, 0.5598], ["Si", 0.9999, 0.3335, 0.5598], ["C", 0.1667, 0.5, 0.5457], ["C", 0.3333, 0.8333, 0.5457], ["C", 0.1667, 1.0, 0.5457], ["C", 0.3333, 0.3333, 0.5457], ["C", 0.5, 0.6667, 0.5457], ["C", 0.5, 0.1667, 0.5457], ["C", 0.6667, 0.5, 0.5457], ["C", 0.8333, 0.8333, 0.5457], ["C", 0.6667, 1.0, 0.5457], ["C", 0.8333, 0.3333, 0.5457], ["C", 0.0, 0.6667, 0.5457], ["C", 0.0, 0.1667, 0.5457], ["Si", 0.1667, 0.5, 0.5031], ["Si", 0.3333, 0.8333, 0.5031], ["Si", 0.1667, 1.0, 0.5031], ["Si", 0.3333, 0.3333, 0.5031], ["Si", 0.5, 0.6667, 0.5031], ["Si", 0.5, 0.1667, 0.5031], ["Si", 0.6667, 0.5, 0.5031], ["Si", 0.8333, 0.8333, 0.5031], ["Si", 0.6667, 1.0, 0.5031], ["Si", 0.8333, 0.3333, 0.5031], ["Si", 0.0, 0.6667, 0.5031], ["Si", 0.0, 0.1667, 0.5031], ["C", 0.1667, 0.6667, 0.4889], ["C", 0.3333, 0.0, 0.4889], ["C", 0.1667, 0.1667, 0.4889], ["C", 0.3333, 0.5, 0.4889], ["C", 0.5, 0.8333, 0.4889], ["C", 0.5, 0.3333, 0.4889], ["C", 0.6667, 0.6667, 0.4889], ["C", 0.8333, 0.0, 0.4889], ["C", 0.6667, 0.1667, 0.4889], ["C", 0.8333, 0.5, 0.4889], ["C", 0.0, 0.8333, 0.4889], ["C", 0.0, 0.3333, 0.4889], ["Si", 0.1667, 0.6667, 0.4464], ["Si", 0.3333, 0.0, 0.4464], ["Si", 0.1667, 0.1667, 0.4464], ["Si", 0.3333, 0.5, 0.4464], ["Si", 0.5, 0.8333, 0.4464], ["Si", 0.5, 0.3333, 0.4464], ["Si", 0.6667, 0.6667, 0.4464], ["Si", 0.8333, 0.0, 0.4464], ["Si", 0.6667, 0.1667, 0.4464], ["Si", 0.8333, 0.5, 0.4464], ["Si", 0.0, 0.8333, 0.4464], ["Si", 0.0, 0.3333, 0.4464], ["C", 1.0, 0.5, 0.4324], ["C", 0.1667, 0.8333, 0.4324], ["C", 0.0, 0.0, 0.4324], ["C", 0.1667, 0.3333, 0.4324], ["C", 0.3333, 0.6667, 0.4324], ["C", 0.3333, 0.1667, 0.4324], ["C", 0.5, 0.5, 0.4324], ["C", 0.6667, 0.8333, 0.4324], ["C", 0.5, 1.0, 0.4324], ["C", 0.6667, 0.3333, 0.4324], ["C", 0.8333, 0.6667, 0.4324], ["C", 0.8333, 0.1667, 0.4324], ["Si", 1.0, 0.5, 0.3898], ["Si", 0.1667, 0.8333, 0.3898], ["Si", 0.0, 0.0, 0.3898], ["Si", 0.1667, 0.3333, 0.3898], ["Si", 0.3333, 0.6667, 0.3898], ["Si", 0.3333, 0.1667, 0.3898], ["Si", 0.5, 0.5, 0.3898], ["Si", 0.6667, 0.8333, 0.3898], ["Si", 0.5, 1.0, 0.3898], ["Si", 0.6667, 0.3333, 0.3898], ["Si", 0.8333, 0.6667, 0.3898], ["Si", 0.8333, 0.1667, 0.3898], ["C", 0.1667, 0.6667, 0.3756], ["C", 0.3333, 0.0, 0.3756], ["C", 0.1667, 0.1667, 0.3756], ["C", 0.3333, 0.5, 0.3756], ["C", 0.5, 0.8333, 0.3756], ["C", 0.5, 0.3333, 0.3756], ["C", 0.6667, 0.6667, 0.3756], ["C", 0.8333, 0.0, 0.3756], ["C", 0.6667, 0.1667, 0.3756], ["C", 0.8333, 0.5, 0.3756], ["C", 0.0, 0.8333, 0.3756], ["C", 0.0, 0.3333, 0.3756], ["H", 0.1667, 0.6667, 0.3516], ["H", 0.3333, 0.0, 0.3516], ["H", 0.1667, 0.1667, 0.3516], ["H", 0.3333, 0.5, 0.3516], ["H", 0.5, 0.8333, 0.3516], ["H", 0.5, 0.3333, 0.3516], ["H", 0.6667, 0.6667, 0.3516], ["H", 0.8333, 0.0, 0.3516], ["H", 0.6667, 0.1667, 0.3516], ["H", 0.8333, 0.5, 0.3516], ["H", 0.0, 0.8333, 0.3516], ["H", 0.0, 0.3333, 0.3516], ["Si", 0.0003, 0.5003, 0.0017], ["Si", 0.1665, 0.835, 0.0013], ["Si", 0.002, 0.0039, 0.001], ["Si", 0.168, 0.3349, 0.9996], ["Si", 0.3336, 0.6701, 0.0008], ["Si", 0.3387, 0.1701, 0.9995], ["Si", 0.5008, 0.5042, 0.9996], ["Si", 0.6696, 0.8392, 0.0], ["Si", 0.5009, 0.0011, 0.9993], ["Si", 0.6691, 0.3352, 0.0002], ["Si", 0.8299, 0.6656, 0.0001], ["Si", 0.8355, 0.1695, 0.9971], ["C", 0.1668, 0.6682, 0.0147], ["C", 0.3347, 0.0018, 0.0142], ["C", 0.1705, 0.1685, 0.0136], ["C", 0.3344, 0.5031, 0.0139], ["C", 0.5014, 0.8357, 0.014], ["C", 0.5027, 0.3376, 0.0136], ["C", 0.6665, 0.67, 0.014], ["C", 0.8356, 0.0049, 0.0136], ["C", 0.6683, 0.1675, 0.0132], ["C", 0.8333, 0.5013, 0.0144], ["C", 0.9988, 0.8341, 0.0142], ["C", 0.9997, 0.3328, 0.014], ["Si", 0.1668, 0.6669, 0.0571], ["Si", 0.3338, 0.0006, 0.0566], ["Si", 0.1675, 0.1669, 0.0564], ["Si", 0.3336, 0.5007, 0.0565], ["Si", 0.5004, 0.8339, 0.0566], ["Si", 0.5004, 0.3341, 0.0564], ["Si", 0.6665, 0.6672, 0.0566], ["Si", 0.8337, 0.0014, 0.0564], ["Si", 0.6673, 0.1666, 0.0561], ["Si", 0.8329, 0.5, 0.0568], ["Si", 0.9996, 0.8334, 0.0568], ["Si", 0.9993, 0.3324, 0.0564], ["C", 0.1667, 0.5, 0.0707], ["C", 0.3333, 0.8333, 0.0707], ["C", 0.1667, 1.0, 0.0707], ["C", 0.3333, 0.3333, 0.0707], ["C", 0.5, 0.6667, 0.0707], ["C", 0.5, 0.1667, 0.0707], ["C", 0.6667, 0.5, 0.0707], ["C", 0.8333, 0.8333, 0.0707], ["C", 0.6667, 1.0, 0.0707], ["C", 0.8333, 0.3333, 0.0707], ["C", 0.0, 0.6667, 0.0707], ["C", 0.0, 0.1667, 0.0707], ["Si", 0.1667, 0.5, 0.1133], ["Si", 0.3333, 0.8333, 0.1133], ["Si", 0.1667, 1.0, 0.1133], ["Si", 0.3333, 0.3333, 0.1133], ["Si", 0.5, 0.6667, 0.1133], ["Si", 0.5, 0.1667, 0.1133], ["Si", 0.6667, 0.5, 0.1133], ["Si", 0.8333, 0.8333, 0.1133], ["Si", 0.6667, 1.0, 0.1133], ["Si", 0.8333, 0.3333, 0.1133], ["Si", 0.0, 0.6667, 0.1133], ["Si", 0.0, 0.1667, 0.1133], ["C", 0.1667, 0.6667, 0.1274], ["C", 0.3333, 0.0, 0.1274], ["C", 0.1667, 0.1667, 0.1274], ["C", 0.3333, 0.5, 0.1274], ["C", 0.5, 0.8333, 0.1274], ["C", 0.5, 0.3333, 0.1274], ["C", 0.6667, 0.6667, 0.1274], ["C", 0.8333, 0.0, 0.1274], ["C", 0.6667, 0.1667, 0.1274], ["C", 0.8333, 0.5, 0.1274], ["C", 0.0, 0.8333, 0.1274], ["C", 0.0, 0.3333, 0.1274], ["Si", 0.1667, 0.6667, 0.1699], ["Si", 0.3333, 0.0, 0.1699], ["Si", 0.1667, 0.1667, 0.1699], ["Si", 0.3333, 0.5, 0.1699], ["Si", 0.5, 0.8333, 0.1699], ["Si", 0.5, 0.3333, 0.1699], ["Si", 0.6667, 0.6667, 0.1699], ["Si", 0.8333, 0.0, 0.1699], ["Si", 0.6667, 0.1667, 0.1699], ["Si", 0.8333, 0.5, 0.1699], ["Si", 0.0, 0.8333, 0.1699], ["Si", 0.0, 0.3333, 0.1699], ["C", 1.0, 0.5, 0.1839], ["C", 0.1667, 0.8333, 0.1839], ["C", 0.0, 0.0, 0.1839], ["C", 0.1667, 0.3333, 0.1839], ["C", 0.3333, 0.6667, 0.1839], ["C", 0.3333, 0.1667, 0.1839], ["C", 0.5, 0.5, 0.1839], ["C", 0.6667, 0.8333, 0.1839], ["C", 0.5, 1.0, 0.1839], ["C", 0.6667, 0.3333, 0.1839], ["C", 0.8333, 0.6667, 0.1839], ["C", 0.8333, 0.1667, 0.1839], ["Si", 1.0, 0.5, 0.2265], ["Si", 0.1667, 0.8333, 0.2265], ["Si", 0.0, 0.0, 0.2265], ["Si", 0.1667, 0.3333, 0.2265], ["Si", 0.3333, 0.6667, 0.2265], ["Si", 0.3333, 0.1667, 0.2265], ["Si", 0.5, 0.5, 0.2265], ["Si", 0.6667, 0.8333, 0.2265], ["Si", 0.5, 1.0, 0.2265], ["Si", 0.6667, 0.3333, 0.2265], ["Si", 0.8333, 0.6667, 0.2265], ["Si", 0.8333, 0.1667, 0.2265], ["C", 0.1667, 0.6667, 0.2407], ["C", 0.3333, 0.0, 0.2407], ["C", 0.1667, 0.1667, 0.2407], ["C", 0.3333, 0.5, 0.2407], ["C", 0.5, 0.8333, 0.2407], ["C", 0.5, 0.3333, 0.2407], ["C", 0.6667, 0.6667, 0.2407], ["C", 0.8333, 0.0, 0.2407], ["C", 0.6667, 0.1667, 0.2407], ["C", 0.8333, 0.5, 0.2407], ["C", 0.0, 0.8333, 0.2407], ["C", 0.0, 0.3333, 0.2407], ["H", 0.1667, 0.6667, 0.2648], ["H", 0.3333, 0.0, 0.2648], ["H", 0.1667, 0.1667, 0.2648], ["H", 0.3333, 0.5, 0.2648], ["H", 0.5, 0.8333, 0.2648], ["H", 0.5, 0.3333, 0.2648], ["H", 0.6667, 0.6667, 0.2648], ["H", 0.8333, 0.0, 0.2648], ["H", 0.6667, 0.1667, 0.2648], ["H", 0.8333, 0.5, 0.2648], ["H", 0.0, 0.8333, 0.2648], ["H", 0.0, 0.3333, 0.2648], ["Ta", 0.8807, 0.3747, 0.9325], ["O", 0.5077, 0.8704, 0.8396], ["O", 0.4603, 0.2609, 0.9039], ["O", 0.3679, 0.1797, 0.9628], ["O", 0.3495, 0.526, 0.7043], ["Ta", 0.6591, 0.0404, 0.8545], ["Ta", 0.3172, 0.8363, 0.9391], ["O", 0.1931, 0.4438, 0.7783], ["O", 0.6745, 0.3296, 0.9628], ["O", 0.9087, 0.8175, 0.8026], ["N", 0.0129, 0.1188, 0.7803], ["O", 0.0557, 0.347, 0.7137], ["O", 0.646, 0.3297, 0.654], ["Ta", 0.5089, 0.1482, 0.6833], ["O", 0.8154, 0.8377, 0.9198], ["N", 0.0537, 0.8434, 0.9024], ["Ta", 0.5752, 0.8694, 0.7513], ["N", 0.1661, 0.6733, 0.7064], ["Ta", 0.5102, 0.1769, 0.9354], ["O", 0.1452, 0.8341, 0.6535], ["Ta", 0.6447, 0.6535, 0.9318], ["O", 0.6315, 0.1404, 0.711], ["O", 0.3275, 0.0021, 0.7014], ["O", 0.8292, 0.6458, 0.6536], ["O", 0.3264, 0.6846, 0.9636], ["La", 0.8723, 0.8124, 0.7467], ["O", 0.6641, 0.992, 0.8973], ["O", 0.909, 0.5304, 0.9079], ["O", 0.1739, 0.3373, 0.9639], ["O", 0.5069, 0.6899, 0.9163], ["Ta", 0.5839, 0.5438, 0.7919], ["Ta", 0.1626, 0.4804, 0.6828], ["O", 0.5278, 0.8303, 0.7083], ["O", 0.1306, 0.4056, 0.8432], ["O", 0.0439, 0.8438, 0.7066], ["O", 0.3405, 0.0309, 0.7603], ["N", 0.8323, 0.1674, 0.9574], ["O", 0.6037, 0.7234, 0.7695], ["Ta", 0.9827, 0.8299, 0.9431], ["La", 0.7013, 0.4034, 0.871], ["O", 0.5064, 0.5171, 0.9625], ["Ta", 0.2539, 0.5299, 0.8143], ["O", 0.6497, 0.8214, 0.6533], ["Ta", 0.0335, 0.2503, 0.8751], ["Ta", 0.0159, 0.661, 0.6821], ["O", 0.0763, 0.7678, 0.7619], ["O", 0.9517, 0.0979, 0.9049], ["O", 0.743, 0.572, 0.7657], ["Ta", 0.2355, 0.846, 0.7357], ["O", 0.8325, 0.3126, 0.7763], ["Ta", 0.8171, 0.1278, 0.7782], ["La", 0.3661, 0.9257, 0.8089], ["N", 0.1606, 0.8331, 0.9618], ["Ta", 0.955, 0.006, 0.815], ["N", 0.002, 0.0028, 0.655], ["La", 0.5842, 0.2451, 0.7547], ["La", 0.236, 0.3153, 0.7419], ["Ta", 0.6595, 0.4895, 0.6843], ["O", 0.5638, 0.1422, 0.8457], ["La", 0.8936, 0.1188, 0.6908], ["O", 0.8504, 0.2294, 0.8622], ["O", 0.6709, 0.4896, 0.8214], ["O", 0.6524, 0.6526, 0.7034], ["O", 0.8144, 0.1741, 0.6512], ["N", 0.1535, 0.3438, 0.6554], ["O", 0.0014, 0.9977, 0.9632], ["O", 0.8354, 0.539, 0.7049], ["N", 0.5245, 0.3233, 0.706], ["N", 0.0214, 0.5189, 0.6558], ["Ta", 0.0866, 0.7151, 0.8794], ["O", 0.6777, 0.8517, 0.963], ["O", 0.2058, 0.8719, 0.8536], ["O", 0.5025, 0.0207, 0.6519], ["O", 0.2011, 0.6708, 0.8125], ["O", 0.3253, 0.1498, 0.6541], ["O", 0.0688, 0.1061, 0.8495], ["O", 0.2263, 0.3073, 0.8887], ["O", 0.6507, 0.5439, 0.9015], ["Ta", 0.7843, 0.0057, 0.9299], ["N", 0.7925, 0.0341, 0.8199], ["O", 0.0282, 0.3699, 0.9091], ["O", 0.4475, 0.571, 0.8179], ["O", 0.119, 0.1182, 0.7102], ["N", 0.4866, 0.9945, 0.9604], ["O", 0.9928, 0.4925, 0.9649], ["O", 0.696, 0.2495, 0.9125], ["O", 0.3472, 0.659, 0.6543], ["O", 0.4505, 0.3728, 0.774], ["La", 0.2402, 0.0875, 0.8834], ["O", 0.3758, 0.9961, 0.9111], ["O", 0.3574, 0.7926, 0.7565], ["Ta", 0.51, 0.6859, 0.6824], ["Ta", 0.1495, 0.0158, 0.6797], ["N", 0.8236, 0.6664, 0.9612], ["O", 0.2252, 0.6934, 0.9047], ["O", 0.5206, 0.5169, 0.6542], ["La", 0.9326, 0.581, 0.7984], ["La", 0.284, 0.4837, 0.9255], ["N", 0.5992, 0.0253, 0.7777], ["O", 0.9451, 0.5912, 0.8506], ["N", 0.7813, 0.9964, 0.742]]}, "structure_after_r2scan": {"lattice_angstrom": [[9.228, 5.328, 0.0], [-9.228, 5.328, 0.0], [0.0, 0.0, 44.464]], "sites_fractional": [["Si", 0.0014, 0.4983, 0.617], ["Si", 0.1625, 0.8323, 0.6162], ["Si", 0.9966, 0.9995, 0.6168], ["Si", 0.1636, 0.3329, 0.6175], ["Si", 0.3357, 0.6666, 0.6161], ["Si", 0.3294, 0.1639, 0.6164], ["Si", 0.5013, 0.5015, 0.6162], ["Si", 0.6673, 0.8344, 0.615], ["Si", 0.4996, 0.002, 0.6154], ["Si", 0.6642, 0.331, 0.616], ["Si", 0.832, 0.6637, 0.6166], ["Si", 0.8303, 0.1678, 0.6159], ["C", 0.1681, 0.6676, 0.603], ["C", 0.3302, 0.9983, 0.6023], ["C", 0.1652, 0.1665, 0.6028], ["C", 0.3338, 0.4994, 0.6026], ["C", 0.4996, 0.8345, 0.6022], ["C", 0.4974, 0.3322, 0.603], ["C", 0.6674, 0.6666, 0.602], ["C", 0.8323, 0.0009, 0.6021], ["C", 0.6644, 0.1674, 0.6014], ["C", 0.8326, 0.4974, 0.6028], ["C", 0.9967, 0.8317, 0.6023], ["C", 0.9988, 0.3331, 0.602], ["Si", 0.167, 0.6668, 0.56], ["Si", 0.3323, 0.9994, 0.5597], ["Si", 0.1663, 0.1668, 0.5601], ["Si", 0.3333, 0.4996, 0.56], ["Si", 0.4997, 0.8335, 0.5596], ["Si", 0.4991, 0.333, 0.5599], ["Si", 0.6671, 0.6666, 0.5596], ["Si", 0.8335, 0.0002, 0.5598], ["Si", 0.6665, 0.1672, 0.5594], ["Si", 0.8333, 0.499, 0.56], ["Si", 0.9991, 0.833, 0.5599], ["Si", 0.9998, 0.3334, 0.5599], ["C", 0.1667, 0.5, 0.5457], ["C", 0.3333, 0.8333, 0.5457], ["C", 0.1667, 1.0, 0.5457], ["C", 0.3333, 0.3333, 0.5457], ["C", 0.5, 0.6667, 0.5457], ["C", 0.5, 0.1667, 0.5457], ["C", 0.6667, 0.5, 0.5457], ["C", 0.8333, 0.8333, 0.5457], ["C", 0.6667, 1.0, 0.5457], ["C", 0.8333, 0.3333, 0.5457], ["C", 0.0, 0.6667, 0.5457], ["C", 0.0, 0.1667, 0.5457], ["Si", 0.1667, 0.5, 0.5031], ["Si", 0.3333, 0.8333, 0.5031], ["Si", 0.1667, 1.0, 0.5031], ["Si", 0.3333, 0.3333, 0.5031], ["Si", 0.5, 0.6667, 0.5031], ["Si", 0.5, 0.1667, 0.5031], ["Si", 0.6667, 0.5, 0.5031], ["Si", 0.8333, 0.8333, 0.5031], ["Si", 0.6667, 1.0, 0.5031], ["Si", 0.8333, 0.3333, 0.5031], ["Si", 0.0, 0.6667, 0.5031], ["Si", 0.0, 0.1667, 0.5031], ["C", 0.1667, 0.6667, 0.4889], ["C", 0.3333, 0.0, 0.4889], ["C", 0.1667, 0.1667, 0.4889], ["C", 0.3333, 0.5, 0.4889], ["C", 0.5, 0.8333, 0.4889], ["C", 0.5, 0.3333, 0.4889], ["C", 0.6667, 0.6667, 0.4889], ["C", 0.8333, 0.0, 0.4889], ["C", 0.6667, 0.1667, 0.4889], ["C", 0.8333, 0.5, 0.4889], ["C", 0.0, 0.8333, 0.4889], ["C", 0.0, 0.3333, 0.4889], ["Si", 0.1667, 0.6667, 0.4464], ["Si", 0.3333, 0.0, 0.4464], ["Si", 0.1667, 0.1667, 0.4464], ["Si", 0.3333, 0.5, 0.4464], ["Si", 0.5, 0.8333, 0.4464], ["Si", 0.5, 0.3333, 0.4464], ["Si", 0.6667, 0.6667, 0.4464], ["Si", 0.8333, 0.0, 0.4464], ["Si", 0.6667, 0.1667, 0.4464], ["Si", 0.8333, 0.5, 0.4464], ["Si", 0.0, 0.8333, 0.4464], ["Si", 0.0, 0.3333, 0.4464], ["C", 1.0, 0.5, 0.4324], ["C", 0.1667, 0.8333, 0.4324], ["C", 0.0, 0.0, 0.4324], ["C", 0.1667, 0.3333, 0.4324], ["C", 0.3333, 0.6667, 0.4324], ["C", 0.3333, 0.1667, 0.4324], ["C", 0.5, 0.5, 0.4324], ["C", 0.6667, 0.8333, 0.4324], ["C", 0.5, 1.0, 0.4324], ["C", 0.6667, 0.3333, 0.4324], ["C", 0.8333, 0.6667, 0.4324], ["C", 0.8333, 0.1667, 0.4324], ["Si", 1.0, 0.5, 0.3898], ["Si", 0.1667, 0.8333, 0.3898], ["Si", 0.0, 0.0, 0.3898], ["Si", 0.1667, 0.3333, 0.3898], ["Si", 0.3333, 0.6667, 0.3898], ["Si", 0.3333, 0.1667, 0.3898], ["Si", 0.5, 0.5, 0.3898], ["Si", 0.6667, 0.8333, 0.3898], ["Si", 0.5, 1.0, 0.3898], ["Si", 0.6667, 0.3333, 0.3898], ["Si", 0.8333, 0.6667, 0.3898], ["Si", 0.8333, 0.1667, 0.3898], ["C", 0.1667, 0.6667, 0.3756], ["C", 0.3333, 0.0, 0.3756], ["C", 0.1667, 0.1667, 0.3756], ["C", 0.3333, 0.5, 0.3756], ["C", 0.5, 0.8333, 0.3756], ["C", 0.5, 0.3333, 0.3756], ["C", 0.6667, 0.6667, 0.3756], ["C", 0.8333, 0.0, 0.3756], ["C", 0.6667, 0.1667, 0.3756], ["C", 0.8333, 0.5, 0.3756], ["C", 0.0, 0.8333, 0.3756], ["C", 0.0, 0.3333, 0.3756], ["H", 0.1667, 0.6667, 0.3516], ["H", 0.3333, 0.0, 0.3516], ["H", 0.1667, 0.1667, 0.3516], ["H", 0.3333, 0.5, 0.3516], ["H", 0.5, 0.8333, 0.3516], ["H", 0.5, 0.3333, 0.3516], ["H", 0.6667, 0.6667, 0.3516], ["H", 0.8333, 0.0, 0.3516], ["H", 0.6667, 0.1667, 0.3516], ["H", 0.8333, 0.5, 0.3516], ["H", 0.0, 0.8333, 0.3516], ["H", 0.0, 0.3333, 0.3516], ["Si", 0.9996, 0.4976, 0.0014], ["Si", 0.1667, 0.8336, 0.0012], ["Si", 0.0015, 0.0013, 0.0007], ["Si", 0.1678, 0.3333, 0.9996], ["Si", 0.3334, 0.6675, 0.0005], ["Si", 0.3383, 0.1682, 0.9996], ["Si", 0.5011, 0.5012, 0.9996], ["Si", 0.6681, 0.8342, 0.0006], ["Si", 0.4999, 0.9984, 0.9993], ["Si", 0.6679, 0.3325, 0.0002], ["Si", 0.8315, 0.6639, 0.9999], ["Si", 0.8351, 0.1671, 0.9978], ["C", 0.1664, 0.6661, 0.0144], ["C", 0.3344, 0.0003, 0.0143], ["C", 0.1697, 0.1666, 0.0134], ["C", 0.3347, 0.5014, 0.0137], ["C", 0.5009, 0.8331, 0.014], ["C", 0.5022, 0.3354, 0.0139], ["C", 0.6669, 0.6669, 0.0141], ["C", 0.8349, 0.0016, 0.0137], ["C", 0.6676, 0.1655, 0.0134], ["C", 0.8332, 0.499, 0.0143], ["C", 0.9992, 0.8327, 0.0142], ["C", 0.0001, 0.3314, 0.0141], ["Si", 0.1666, 0.6664, 0.0568], ["Si", 0.3336, 0.0003, 0.0566], ["Si", 0.1674, 0.1665, 0.0563], ["Si", 0.3337, 0.5005, 0.0563], ["Si", 0.5001, 0.8333, 0.0565], ["Si", 0.5004, 0.3337, 0.0564], ["Si", 0.6665, 0.6665, 0.0565], ["Si", 0.8336, 0.0008, 0.0564], ["Si", 0.667, 0.1662, 0.0561], ["Si", 0.8328, 0.4996, 0.0567], ["Si", 0.9997, 0.8331, 0.0567], ["Si", 0.9994, 0.3322, 0.0564], ["C", 0.1667, 0.5, 0.0707], ["C", 0.3333, 0.8333, 0.0707], ["C", 0.1667, 1.0, 0.0707], ["C", 0.3333, 0.3333, 0.0707], ["C", 0.5, 0.6667, 0.0707], ["C", 0.5, 0.1667, 0.0707], ["C", 0.6667, 0.5, 0.0707], ["C", 0.8333, 0.8333, 0.0707], ["C", 0.6667, 1.0, 0.0707], ["C", 0.8333, 0.3333, 0.0707], ["C", 0.0, 0.6667, 0.0707], ["C", 0.0, 0.1667, 0.0707], ["Si", 0.1667, 0.5, 0.1133], ["Si", 0.3333, 0.8333, 0.1133], ["Si", 0.1667, 1.0, 0.1133], ["Si", 0.3333, 0.3333, 0.1133], ["Si", 0.5, 0.6667, 0.1133], ["Si", 0.5, 0.1667, 0.1133], ["Si", 0.6667, 0.5, 0.1133], ["Si", 0.8333, 0.8333, 0.1133], ["Si", 0.6667, 1.0, 0.1133], ["Si", 0.8333, 0.3333, 0.1133], ["Si", 0.0, 0.6667, 0.1133], ["Si", 0.0, 0.1667, 0.1133], ["C", 0.1667, 0.6667, 0.1274], ["C", 0.3333, 0.0, 0.1274], ["C", 0.1667, 0.1667, 0.1274], ["C", 0.3333, 0.5, 0.1274], ["C", 0.5, 0.8333, 0.1274], ["C", 0.5, 0.3333, 0.1274], ["C", 0.6667, 0.6667, 0.1274], ["C", 0.8333, 0.0, 0.1274], ["C", 0.6667, 0.1667, 0.1274], ["C", 0.8333, 0.5, 0.1274], ["C", 0.0, 0.8333, 0.1274], ["C", 0.0, 0.3333, 0.1274], ["Si", 0.1667, 0.6667, 0.1699], ["Si", 0.3333, 0.0, 0.1699], ["Si", 0.1667, 0.1667, 0.1699], ["Si", 0.3333, 0.5, 0.1699], ["Si", 0.5, 0.8333, 0.1699], ["Si", 0.5, 0.3333, 0.1699], ["Si", 0.6667, 0.6667, 0.1699], ["Si", 0.8333, 0.0, 0.1699], ["Si", 0.6667, 0.1667, 0.1699], ["Si", 0.8333, 0.5, 0.1699], ["Si", 0.0, 0.8333, 0.1699], ["Si", 0.0, 0.3333, 0.1699], ["C", 1.0, 0.5, 0.1839], ["C", 0.1667, 0.8333, 0.1839], ["C", 0.0, 0.0, 0.1839], ["C", 0.1667, 0.3333, 0.1839], ["C", 0.3333, 0.6667, 0.1839], ["C", 0.3333, 0.1667, 0.1839], ["C", 0.5, 0.5, 0.1839], ["C", 0.6667, 0.8333, 0.1839], ["C", 0.5, 1.0, 0.1839], ["C", 0.6667, 0.3333, 0.1839], ["C", 0.8333, 0.6667, 0.1839], ["C", 0.8333, 0.1667, 0.1839], ["Si", 1.0, 0.5, 0.2265], ["Si", 0.1667, 0.8333, 0.2265], ["Si", 0.0, 0.0, 0.2265], ["Si", 0.1667, 0.3333, 0.2265], ["Si", 0.3333, 0.6667, 0.2265], ["Si", 0.3333, 0.1667, 0.2265], ["Si", 0.5, 0.5, 0.2265], ["Si", 0.6667, 0.8333, 0.2265], ["Si", 0.5, 1.0, 0.2265], ["Si", 0.6667, 0.3333, 0.2265], ["Si", 0.8333, 0.6667, 0.2265], ["Si", 0.8333, 0.1667, 0.2265], ["C", 0.1667, 0.6667, 0.2407], ["C", 0.3333, 0.0, 0.2407], ["C", 0.1667, 0.1667, 0.2407], ["C", 0.3333, 0.5, 0.2407], ["C", 0.5, 0.8333, 0.2407], ["C", 0.5, 0.3333, 0.2407], ["C", 0.6667, 0.6667, 0.2407], ["C", 0.8333, 0.0, 0.2407], ["C", 0.6667, 0.1667, 0.2407], ["C", 0.8333, 0.5, 0.2407], ["C", 0.0, 0.8333, 0.2407], ["C", 0.0, 0.3333, 0.2407], ["H", 0.1667, 0.6667, 0.2648], ["H", 0.3333, 0.0, 0.2648], ["H", 0.1667, 0.1667, 0.2648], ["H", 0.3333, 0.5, 0.2648], ["H", 0.5, 0.8333, 0.2648], ["H", 0.5, 0.3333, 0.2648], ["H", 0.6667, 0.6667, 0.2648], ["H", 0.8333, 0.0, 0.2648], ["H", 0.6667, 0.1667, 0.2648], ["H", 0.8333, 0.5, 0.2648], ["H", 0.0, 0.8333, 0.2648], ["H", 0.0, 0.3333, 0.2648], ["Ta", 0.8837, 0.3633, 0.9324], ["O", 0.5005, 0.8528, 0.8427], ["O", 0.461, 0.2534, 0.9031], ["O", 0.3662, 0.1762, 0.9629], ["O", 0.3568, 0.5377, 0.703], ["Ta", 0.6439, 0.026, 0.8585], ["Ta", 0.3143, 0.8305, 0.939], ["O", 0.2025, 0.3786, 0.779], ["O", 0.6703, 0.3246, 0.9629], ["O", 0.8022, 0.7375, 0.8113], ["N", 0.9692, 0.0247, 0.7861], ["O", 0.0683, 0.356, 0.7134], ["O", 0.6464, 0.3274, 0.654], ["Ta", 0.5111, 0.1472, 0.6835], ["O", 0.8129, 0.8277, 0.9194], ["N", 0.0576, 0.8337, 0.9014], ["Ta", 0.5803, 0.8574, 0.7492], ["N", 0.1653, 0.6735, 0.7068], ["Ta", 0.5076, 0.1729, 0.9356], ["O", 0.1454, 0.8333, 0.6537], ["Ta", 0.6487, 0.6391, 0.9312], ["O", 0.6374, 0.144, 0.7107], ["O", 0.3305, 0.9991, 0.7016], ["O", 0.8298, 0.6459, 0.6535], ["O", 0.3274, 0.6805, 0.9631], ["La", 0.8841, 0.8159, 0.7506], ["O", 0.6496, 0.9745, 0.9006], ["O", 0.9184, 0.52, 0.9063], ["O", 0.1725, 0.3352, 0.9639], ["O", 0.5086, 0.6683, 0.9144], ["Ta", 0.6198, 0.5456, 0.794], ["Ta", 0.1677, 0.4857, 0.6821], ["O", 0.5389, 0.8384, 0.706], ["O", 0.1291, 0.3702, 0.8425], ["O", 0.0449, 0.8421, 0.7077], ["O", 0.3558, 0.0278, 0.7605], ["N", 0.8315, 0.163, 0.9582], ["O", 0.6038, 0.7084, 0.7664], ["Ta", 0.9842, 0.8282, 0.9418], ["La", 0.7082, 0.3881, 0.87], ["O", 0.5077, 0.5094, 0.9625], ["Ta", 0.2603, 0.4839, 0.8131], ["O", 0.6574, 0.8252, 0.6518], ["Ta", 0.0268, 0.2234, 0.8756], ["Ta", 0.0148, 0.6591, 0.6822], ["O", 0.0928, 0.774, 0.766], ["O", 0.9411, 0.0843, 0.9073], ["O", 0.7736, 0.5678, 0.7657], ["Ta", 0.2402, 0.8462, 0.7361], ["O", 0.8443, 0.2907, 0.7785], ["Ta", 0.8138, 0.0988, 0.7812], ["La", 0.3611, 0.8868, 0.8081], ["N", 0.1612, 0.8321, 0.9617], ["Ta", 0.8986, 0.9398, 0.8227], ["N", 0.0051, 0.0037, 0.6554], ["La", 0.5944, 0.2391, 0.7568], ["La", 0.2962, 0.339, 0.7347], ["Ta", 0.6598, 0.4877, 0.684], ["O", 0.5457, 0.1244, 0.8491], ["La", 0.9075, 0.1299, 0.692], ["O", 0.8406, 0.2125, 0.8642], ["O", 0.6753, 0.4362, 0.8176], ["O", 0.6526, 0.65, 0.7025], ["O", 0.8177, 0.1693, 0.6517], ["N", 0.1565, 0.3452, 0.6554], ["O", 0.998, 0.9929, 0.9631], ["O", 0.834, 0.5293, 0.7039], ["N", 0.5186, 0.321, 0.7057], ["N", 0.0238, 0.5201, 0.6556], ["Ta", 0.0832, 0.6955, 0.8797], ["O", 0.6735, 0.8395, 0.9634], ["O", 0.2016, 0.8454, 0.8514], ["O", 0.5034, 0.0194, 0.652], ["O", 0.2114, 0.6268, 0.8074], ["O", 0.3247, 0.1474, 0.6542], ["O", 0.0381, 0.0619, 0.8533], ["O", 0.2175, 0.2784, 0.8892], ["O", 0.6661, 0.5328, 0.9018], ["Ta", 0.7775, 0.9943, 0.932], ["N", 0.7722, 0.0145, 0.8242], ["O", 0.0281, 0.3548, 0.9089], ["O", 0.4579, 0.5396, 0.8183], ["O", 0.1338, 0.1232, 0.7106], ["N", 0.4837, 0.9895, 0.9604], ["O", 0.9915, 0.4867, 0.9646], ["O", 0.6966, 0.2419, 0.9134], ["O", 0.3506, 0.6623, 0.6537], ["O", 0.4857, 0.386, 0.7702], ["La", 0.2556, 0.0738, 0.8782], ["O", 0.3773, 0.9906, 0.9107], ["O", 0.3629, 0.7856, 0.7541], ["Ta", 0.5206, 0.6932, 0.6804], ["Ta", 0.1508, 0.0126, 0.6798], ["N", 0.8292, 0.6643, 0.961], ["O", 0.2291, 0.6852, 0.9045], ["O", 0.5212, 0.5166, 0.6537], ["La", 0.9448, 0.5453, 0.7967], ["La", 0.2846, 0.4714, 0.9248], ["N", 0.6027, 0.0061, 0.7784], ["O", 0.9503, 0.5734, 0.8487], ["N", 0.7876, 0.9898, 0.7418]]}, "definitions": "The barrier for holes is the channel's valence edge less the insulator's, and that for electrons is the insulator's conduction edge less the channel's. By our own rule, the glass's valence edge passes over one filled level for every 20 anions, which in oxides usually puts it 0.2 to 0.7 eV under the highest, and with nitrogen can put it further. Its conduction edge passes over up to as many empty levels that are spread over fewer than ten atoms.", "run_times": ["r²SCAN and HSE06 on the channel's crystal (8 atoms): 8 s on 16 vCPUs (Intel Xeon).", "melt, quench and vibrations of the glass with PET-MAD, 6 runs (99 atoms): 1,516 to 1,708 s each on 4 vCPUs (AMD EPYC).", "r²SCAN relaxation of the glass in the DFT code, 6 runs (99 atoms): 224 to 492 s each on 16 vCPUs (AMD EPYC, Intel Xeon).", "levels of the glass in the DFT code, once with HSE06 and twice with dielectric-dependent PBE0, 6 runs (99 atoms): 242 to 679 s each on 16 vCPUs (AMD EPYC, Intel Xeon).", "melt and quench of the insulator on the channel with PET-MAD, 10 runs (269 atoms): 747 to 1,552 s each on 16 vCPUs (AMD EPYC, Intel Xeon).", "r²SCAN relaxation of the stack in the DFT code, 10 runs (365 atoms): 240 to 671 s each on 16 vCPUs (AMD EPYC, Intel Xeon)."]}